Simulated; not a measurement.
{"formula": "BaPtAs", "space_group": "P2_13", "property": "phonon spectrum", "method": {"name": "harmonic phonons by finite displacements in r²SCAN+rVV10", "program": "The DFT code for the forces and phonopy 4.13 for the interpolation, with our own scripts for the force constants and sums", "known_error": "In our tests on crystals that r²SCAN makes metals without moments, the entropy at 298 K was typically 2% from the measured one and at worst 13% too low (13 crystals), the highest optical frequency at Γ, without any longitudinal shift, typically 4% and at worst 14% (14), and the zone's boundary wasn't tested."}, "notes": ["The force constants are from frozen waves at 4 distinct wavevectors, on a superlattice that is at least 13 Å across.", "The electrons are smeared by 0.15 eV, which weakens any anomaly that comes from the Fermi surface.", "The sums over the modes are given whether or not the crystal survives to each temperature, and leave out anharmonicity, thermal expansion and the electrons' part.", "The k-points can move a metal's low modes far: in our tests a denser mesh raised one by half in one metal, and made a large imaginary one real in another.", "An instability that the Fermi surface causes between the calculated wavevectors could be missed, as could a weak one to a uniform strain.", "The Debye temperature is that of a Debye spectrum with the same mean frequency, and can lie far from the usual one, which rests on the sound waves.", "The dispersion's lines are in the reciprocal axes of the conventional cell, and run from Γ up to the wave that doubles the primitive cell. A point with * is interpolated, which is least sure for the lowest branches, and can make a real mode imaginary.", "The values leave out spin–orbit coupling."], "caution": "The crystal's structure or ground state is in some doubt; see the notes after the results.", "structure": {"cell": {"a": 6.728}, "sites": [["Ba", "4a", 0.1132, 0.1132, 0.1132], ["Pt", "4a", 0.4034, 0.4034, 0.4034], ["As", "4a", 0.8287, 0.8287, 0.8287]], "relaxed_in": "r²SCAN+rVV10", "starting_structure": "a calculated one from the Materials Project"}, "values": {"has_imaginary_modes": false, "highest_frequency_cm-1": 238, "optical_frequencies_at_gamma_cm-1": [53, 53, 64, 70, 70, 70, 74, 88, 88, 88, 88, 88, 89, 89, 89, 99, 99, 99, 111, 111, 111, 132, 140, 140, 140, 216, 216, 216, 235, 235, 235, 236, 236], "frequencies_at_zone_boundary_cm-1": {"X": [39, 39, 42, 42, 62, 62, 70, 70, 74, 74, 78, 78, 80, 80, 85, 85, 90, 90, 93, 93, 102, 102, 115, 115, 137, 137, 143, 143, 221, 221, 228, 228, 233, 233, 238, 238], "M": [40, 40, 49, 49, 55, 55, 68, 68, 77, 77, 77, 77, 81, 81, 85, 85, 90, 90, 94, 94, 104, 104, 111, 111, 137, 137, 137, 137, 226, 226, 230, 230, 233, 233, 236, 236], "R": [43, 43, 43, 43, 60, 60, 60, 60, 71, 71, 71, 71, 84, 84, 84, 84, 94, 94, 94, 94, 111, 111, 111, 111, 137, 137, 137, 137, 230, 230, 230, 230, 232, 232, 232, 232]}, "dispersion_cm-1": {"(ζ, 0, 0)": {"ζ = 0": [0, 0, 0, 53, 53, 64, 70, 70, 70, 74, 88, 88, 88, 88, 88, 89, 89, 89, 99, 99, 99, 111, 111, 111, 132, 140, 140, 140, 216, 216, 216, 235, 235, 235, 236, 236], "ζ = 1/4*": [22, 23, 40, 49, 54, 63, 65, 71, 71, 72, 80, 84, 86, 86, 87, 88, 91, 91, 95, 99, 100, 103, 112, 115, 134, 139, 141, 141, 218, 218, 221, 233, 233, 235, 237, 237], "ζ = 1/2": [39, 39, 42, 42, 62, 62, 70, 70, 74, 74, 78, 78, 80, 80, 85, 85, 90, 90, 93, 93, 102, 102, 115, 115, 137, 137, 143, 143, 221, 221, 228, 228, 233, 233, 238, 238]}, "(ζ, ζ, 0)": {"ζ = 0": [0, 0, 0, 53, 53, 64, 70, 70, 70, 74, 88, 88, 88, 88, 88, 89, 89, 89, 99, 99, 99, 111, 111, 111, 132, 140, 140, 140, 216, 216, 216, 235, 235, 235, 236, 236], "ζ = 1/4*": [23, 31, 47, 53, 56, 62, 64, 70, 72, 72, 78, 81, 83, 84, 84, 87, 89, 93, 96, 97, 99, 106, 111, 115, 134, 139, 140, 141, 220, 222, 223, 231, 233, 236, 236, 237], "ζ = 1/2": [40, 40, 49, 49, 55, 55, 68, 68, 77, 77, 77, 77, 81, 81, 85, 85, 90, 90, 94, 94, 104, 104, 111, 111, 137, 137, 137, 137, 226, 226, 230, 230, 233, 233, 236, 236]}, "(ζ, ζ, ζ)": {"ζ = 0": [0, 0, 0, 53, 53, 64, 70, 70, 70, 74, 88, 88, 88, 88, 88, 89, 89, 89, 99, 99, 99, 111, 111, 111, 132, 140, 140, 140, 216, 216, 216, 235, 235, 235, 236, 236], "ζ = 1/4*": [30, 31, 48, 51, 60, 60, 67, 71, 72, 73, 75, 77, 80, 85, 85, 88, 88, 92, 94, 97, 99, 109, 112, 113, 134, 139, 139, 140, 222, 224, 226, 230, 234, 234, 236, 237], "ζ = 1/2": [43, 43, 43, 43, 60, 60, 60, 60, 71, 71, 71, 71, 84, 84, 84, 84, 94, 94, 94, 94, 111, 111, 111, 111, 137, 137, 137, 137, 230, 230, 230, 230, 232, 232, 232, 232]}}, "density_of_states": {"bin_width_cm-1": 20, "percent_of_modes": [0, 4, 10, 18, 24, 10, 8, 3, 0, 0, 1, 21]}, "mean_frequency_cm-1": 118, "mean_frequency_by_element_cm-1": {"Ba": 86, "Pt": 93, "As": 176}, "debye_temperature_of_the_mean_frequency_K": 226, "widest_gap_cm-1": 73, "branch_groups": [{"branches": 24, "range_cm-1": [0, 115], "kinetic_energy_percent": {"Ba": 47, "Pt": 43}}, {"branches": 4, "range_cm-1": [132, 143], "kinetic_energy_percent": {"As": 72, "Ba": 17, "Pt": 10}}, {"branches": 8, "range_cm-1": [216, 238], "kinetic_energy_percent": {"As": 85, "Pt": 15}}], "zero_point_energy_meV_per_atom": 22.0, "vibrational_free_energy_meV_per_atom": {"50 K": 21, "100 K": 14, "200 K": -14, "298 K": -54, "600 K": -219, "1000 K": -497}, "vibrational_entropy_J_per_K_mol_atoms": {"50 K": 7.7, "100 K": 18.8, "200 K": 33.7, "298 K": 43.2, "600 K": 60.3, "1000 K": 73.0}, "isochoric_heat_capacity_J_per_K_mol_atoms": {"50 K": 12.3, "100 K": 19.3, "200 K": 23.2, "298 K": 24.1, "600 K": 24.7, "1000 K": 24.9}, "isochoric_specific_heat_at_298_K_J_per_g_K": 0.177, "mean_on_site_force_constant_N_per_m": {"Ba": 64, "Pt": 130, "As": 156}, "rms_displacement_along_one_axis_at_298_K_Å": {"Ba": 0.104, "Pt": 0.1, "As": 0.101}, "rms_displacement_along_one_axis_at_0_K_Å": {"Ba": 0.04, "Pt": 0.035, "As": 0.042}}, "measured": ["Measured on BaPtAs (P63/mmc): Debye temperature 211 K (calorimetric, low-temperature specific heat).", "Measured on BaPtAs (P63/mmc): Debye temperature 213 K (calorimetric, low-temperature specific heat)."], "ground_state": {"method": "r²SCAN+rVV10", "program": "dft", "energy_above_hull_meV_per_atom": 0, "magnetic_order": "none"}, "notes_on_the_results": {"notes": ["The zone's boundary is listed only where a wave doubles the cell. The softest mode there has 60% of its kinetic energy on Pt, 21% on Ba and 19% on As, and moves the atoms mostly across the wavevector.", "The remaining notes are on the crystal's structure and ground state.", "Only estimates put some other structures of this formula higher, so one may still be lower. They rest partly on a stored DFT result in the DFT code's r²SCAN, shifted by a fit to the scale of the DFT code's r²SCAN+rVV10, and partly on a structure that a learned potential relaxed, and DFT didn't."]}, "run_times": {"this_property": ["r²SCAN+rVV10 single point, 28 runs: from 13 s (12 atoms, 432 k-points) to 2.5 min (24 atoms, 216 k-points) on 16 vCPUs (AMD EPYC), summing to 46 min.", "phonopy, phonon spectrum and thermal properties from given force constants (12 atoms): 2 s on 4 vCPUs (AMD EPYC).", "phonopy, phonon density of states from given force constants (12 atoms): 1 s on 4 vCPUs (AMD EPYC).", "phonopy, phonon dispersion from given force constants (12 atoms): 1 s on 4 vCPUs (AMD EPYC).", "Together these used 12 vCPU-hours."]}}